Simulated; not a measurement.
{"formula": "Ca2Ni4InAs3", "space_group": "P-4m2", "property": "orbital make-up of the electronic states", "method": {"name": "r²SCAN, with Löwdin's projections of the states", "program": "our DFT code", "known_error": "In our tests on 61 crystals, our DFT code and VASP agreed within 0.05 eV on a centre and 1 point on a share nine times in ten, but another choice of orbitals often changes a share by 10 to 60% of itself, and typically moves a centre by 0.1 eV, or by 0.3 for an early metal's d and 0.7 for a metal's p."}, "notes": ["Our DFT code projects the states on free atoms' orbitals, made orthogonal by Löwdin's method, and our own script averages over energy, so counts and shares are approximate.", "A shell's centre is the mean energy of the middle 80% of its filled states, over all its element's atoms, and its marks are the means around their 10% and 90% points. Its count includes its share of the bonds, so a formally empty shell has one too.", "Energies are from the Fermi level, and states are counted down to −12 eV, or −17 for In 5s, In 5p, As 4s and As 4p. A shell may have gaps between its marks, so its centre is a mean and needn't be a level. Weight in a distant band can pull a mark far out, and the centre too.", "Densities of states are of both spins, and are converged to about 5%, except beside narrow peaks and in dips. Those at the Fermi level are averaged over about 0.1 eV, so beside a steep edge they take in its tail.", "The rest of the states lies in shells that aren't named, such as most elements' outer s, or in no orbital, as between the atoms. Most metals' empty p shells aren't projected on, so their neighbours' counts and shares take in part of that weight.", "The empty d shell of Ca is projected on for the shares, and not for the counts.", "The d shell of Ca is wide enough to take in part of the neighbours' states, so its weight at the Fermi level can be too high.", "These states are calculated without spin–orbit coupling, which would split In 5p."], "values": {"filled_shells": {"Ni 3d": {"electrons_per_atom": 9.0, "centre_eV": -1.88, "lower_mark_eV": -3.5, "upper_mark_eV": -0.8}, "In 5s": {"electrons_per_atom": 1.3, "centre_eV": -6.13, "lower_mark_eV": -9.5, "upper_mark_eV": -2.0}, "In 5p": {"electrons_per_atom": 2.4, "centre_eV": null, "lower_mark_eV": null, "upper_mark_eV": -0.6}, "As 4s": {"electrons_per_atom": 1.7, "centre_eV": -11.82, "lower_mark_eV": -12.7, "upper_mark_eV": -7.4}, "As 4p": {"electrons_per_atom": 4.1, "centre_eV": -4.09, "lower_mark_eV": -6.0, "upper_mark_eV": -1.2}}, "states_at_the_fermi_level_per_eV_per_atom": 0.61, "mean_states_per_eV_per_atom_in_ranges_from_the_fermi_level": {"−1.5 to 0 eV": 0.85, "−0.3 to 0 eV": 0.64, "0 to 0.3 eV": 0.52, "0 to 1.5 eV": 0.37}, "shares_at_the_fermi_level_percent": {"Ni 3d": 52, "As 4p": 21, "Ca 3d": 11, "In 5p": 5, "As 4s": 2, "In 5s": 1, "the rest": 7}, "states_at_the_fermi_level_per_eV_per_atom_of_its_element": {"Ca 3d": 0.34, "Ni 3d": 0.79, "In 5s": 0.087, "In 5p": 0.34, "As 4s": 0.048, "As 4p": 0.44}}, "structure": {"cell": {"a": 4.1, "c": 9.999}, "sites": [["Ca", "2g", 0, 0.5, 0.2359], ["Ni", "1a", 0, 0, 0], ["Ni", "1b", 0.5, 0.5, 0], ["Ni", "2g", 0, 0.5, 0.6439], ["In", "1c", 0.5, 0.5, 0.5], ["As", "1d", 0, 0, 0.5], ["As", "2g", 0, 0.5, 0.8753]], "relaxed_in": "r²SCAN", "starting_structure": "a calculated one from the Alexandria database"}, "ground_state": {"method": "r²SCAN", "program": "our DFT code", "energy_above_hull_meV_per_atom": 71, "magnetic_order": "none"}, "notes_on_the_results": {"notes": ["Part of In 5p lies far down, among the s bands, which pull its lower mark down to −10.8 eV, and can pull its centre too, which comes out at −3.73 eV, so neither is given as a value.", "Within 1.5 eV of the Fermi level the density of states, per eV and atom and averaged over about 0.1 eV, is highest (2.06) at the lower end of that range. Within 1.5 eV of the Fermi level it is lowest (0.24) at +1.25 eV."]}, "run_times": {"this_property": ["Our DFT code, r²SCAN single point with density of states, 2 runs (10 atoms, 324 k-points, 1,792-point k-mesh for the density of states): 49 to 72 s each on 16 vCPUs (Intel Xeon).", "Of these, the runs added for the analysis of the shells (methods run: r²SCAN) used 13 vCPU-minutes.", "Of these, the runs added for the analysis of the Fermi level (methods run: r²SCAN) used 19 vCPU-minutes.", "A calculation may also rest on runs that weren't added for it."]}}